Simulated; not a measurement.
{"formula": "Fe6PdPt5", "space_group": "Immm", "property": "orbital make-up of the electronic states", "method": {"name": "r²SCAN, with Löwdin's projections of the states", "program": "our DFT code", "known_error": "In our tests on 61 crystals, our DFT code and VASP agreed within 0.05 eV on a centre and 1 point on a share nine times in ten, but another choice of orbitals often changes a share by 10 to 60% of itself, and typically moves a centre by 0.1 eV, or by 0.3 for an early metal's d and 0.7 for a metal's p."}, "notes": ["Our DFT code projects the states on free atoms' orbitals, made orthogonal by Löwdin's method, and our own script averages over energy, so counts and shares are approximate.", "A shell's centre is the mean energy of the middle 80% of its filled states, over all its element's atoms, and its marks are the means around their 10% and 90% points. Its count includes its share of the bonds, so a formally empty shell has one too.", "Energies are from the Fermi level, and states are counted down to −12 eV. A shell may have gaps between its marks, so its centre is a mean and needn't be a level. Weight in a distant band can pull a mark far out, and the centre too.", "Densities of states are of both spins, and are converged to about 5%, except beside narrow peaks and in dips. Those at the Fermi level are averaged over about 0.1 eV, so beside a steep edge they take in its tail.", "The rest of the states lies in shells that aren't named, such as most elements' outer s, or in no orbital, as between the atoms. Most metals' empty p shells aren't projected on, so their neighbours' counts and shares take in part of that weight.", "These states are calculated without spin–orbit coupling, which would split Pt 5d.", "The remaining notes are on the crystal's structure and ground state.", "r²SCAN puts the magnetic metals Cr, Fe and Co too low in energy beside many of their compounds, so one that has been made can seem unstable, most of all where that element is among its competing phases.", "r²SCAN can give a metal moments that are too large, or that the real one lacks, and can choose the wrong order."], "values": {"filled_shells": {"Fe 3d": {"electrons_per_atom": 6.5, "centre_eV": -3.28, "lower_mark_eV": -5.5, "upper_mark_eV": -0.7}, "Pd 4d": {"electrons_per_atom": 9.3, "centre_eV": -3.53, "lower_mark_eV": -5.7, "upper_mark_eV": -1.5}, "Pt 5d": {"electrons_per_atom": 9.0, "centre_eV": -3.78, "lower_mark_eV": -6.0, "upper_mark_eV": -1.4}}, "states_at_the_fermi_level_per_eV_per_atom": 0.62, "mean_states_per_eV_per_atom_in_ranges_from_the_fermi_level": {"−1.5 to 0 eV": 0.89, "−0.3 to 0 eV": 0.69, "0 to 0.3 eV": 0.54, "0 to 1.5 eV": 0.81}, "shares_at_the_fermi_level_percent": {"Fe 3d": 64, "Pt 5d": 16, "Pd 4d": 3, "the rest": 17}, "states_at_the_fermi_level_per_eV_per_atom_of_its_element": {"Fe 3d": 0.8, "Pd 4d": 0.2, "Pt 5d": 0.23}}, "structure": {"cell": {"a": 3.863, "b": 7.441, "c": 11.582}, "sites": [["Fe", "4g", 0, 0.2504, 0], ["Fe", "8l", 0, 0.2497, 0.333], ["Pd", "2b", 0, 0.5, 0.5], ["Pt", "2c", 0.5, 0.5, 0], ["Pt", "4i", 0, 0, 0.1651], ["Pt", "4j", 0.5, 0, 0.3327]], "relaxed_in": "r²SCAN", "starting_structure": "a calculated one from the Alexandria database"}, "ground_state": {"method": "r²SCAN", "program": "our DFT code", "energy_above_hull_meV_per_atom": 1, "magnetic_order": "ferromagnetic"}, "notes_on_the_results": {"notes": ["Within 1.5 eV of the Fermi level the density of states, per eV and atom and averaged over about 0.1 eV, is highest (1.31) at −1.30 eV. Within 1.5 eV of the Fermi level it is lowest (0.44) at +0.45 eV."]}, "run_times": {"this_property": ["Our DFT code, r²SCAN single point with density of states (12 atoms, 10×10×10 k-mesh, 19×19×19 k-mesh for the density of states, spin-polarised): 17 min on 16 vCPUs (AMD EPYC)."]}}